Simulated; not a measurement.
{"material": "amorphous SiO₂/largely crystalline HfO₂ with an oxide layer of 75% Th and 25% Mg", "family": "dipole layers between amorphous silica and largely crystalline hafnia", "design": {"dopant": "Th", "codopant": "Mg", "share": 25}, "added_cations_1e14_per_cm2": {"Mg": 1.81, "Th": 5.44}, "method": "Learned potentials made this structure. NEP89 quenched the two films, and PET-MAD relaxed them, and then, with every mass set to 25 u, melted the middle of the stack at 5000 K, held it at 3200 K for 4.5 ps, cooled it to 1400 K in 9 ps and then to 100 K, and relaxed it. r²SCAN at 500 eV (PAW, Γ point, dipole correction) then relaxed it for up to 12 steps, towards 0.12 eV/Å. Atoms tagged 0 stayed where the potentials put them, and those tagged 2 moved as one body. The undoped stacks' and crystalline oxides' values were calculated beforehand in the DFT code, with the same PAW files. A threshold shift is the vacuum step of a blank, which is the same stack with a layer of HfO₂, less this stack's.", "check_against_measurements": "This method missed its check: for six elements, differences between mean shifts were 0.32 V off, where 0.25 was allowed and predicting no change gives 0.44. That supports a large change's direction, and not its size. The other quantities are unchecked. No measured shift was compared for Th.", "limits": "There is no silicon channel, gate metal or fixed charge, and the layer was put at the interface by hand. The potentials have no explicit long-range electrostatics. PET-MAD's energies favour large dipoles more than r²SCAN's do, so it probably exaggerates differences between layers. The slab's free faces can set its gap. The melt's height is fixed by an assumed volume for each oxide, which the added thickness mostly repeats.", "note": "This is one small glass. Its step scatters from glass to glass by 0.6 to 1.2 V, depending on the layer, so only the mean of many is a prediction. A state's shares are as the DFT code divides it among the atoms, and another division would give other shares.", "zero_of_the_shifts": "The blank only adds HfO₂ to HfO₂, which should shift nothing, yet its vacuum step lies 0.26 ± 0.05 V from that of the stack with no layer, for an unknown cause. So the zero of these shifts is unsure by about that much, and those from the blank were mostly more negative than the measured ones.", "threshold_shift_of_all_cells_V": {"mean": -0.426, "standard_error": 0.066, "cells": 126, "mean_from_the_stack_with_no_layer": -0.151}, "r2SCAN": {"vacuum_step_hafnia_less_silica_eV": -1.884, "slab_gap_eV": 4.197, "highest_filled_state_shares": {"Si": 0.01, "O": 0.94, "Hf": 0.01, "Th": 0.04, "Mg": 0.01}, "lowest_empty_state_shares": {"Si": 0.0, "O": 0.4, "Hf": 0.6, "Th": 0.0, "Mg": 0.0}, "threshold_shift_V": 0.018, "largest_force_left_eV_per_angstrom": 0.224, "dopants": {"Mg": {"effective_coordination_number": 4.64, "oxygen_bond_angstrom": 2.015, "share_of_its_oxygens_on_Si": 0.88, "share_of_its_oxygens_on_Hf": 0.12}, "Th": {"effective_coordination_number": 5.76, "oxygen_bond_angstrom": 2.344, "share_of_its_oxygens_on_Si": 0.48, "share_of_its_oxygens_on_Hf": 0.44}}, "Si_O_Si_bridges": 40, "oxygens_on_one_Si": 16, "O_O_bonds": 0}, "structure_from_the_learned_potentials": {"cell_angstrom": [10.5, 10.5, 29.0], "elements": "Si O O O O Si O Si O O O O O O O O Si O O O O Si Si O Si Si Si Si O O O O O O O O O Si O O O Si Si O O O Si O Si Si Si Si O O Si O O O O O O O Si Si O O Si Si O Si O O O O O O O Hf O O O O O O Hf Hf Hf Hf Hf Hf Hf O O Hf Hf Hf Hf Hf Hf Hf Hf Hf Hf O O O O O Hf O O O Hf O O Hf O O O O O O O O O O O O O Hf O O Hf O O O O O Hf O O O O O O O O O O Th Th O O Th O O O O O O Mg Th Th O Mg Th", "tags": "0000011001100101111111111000100010000001101111100111010010010100111111102211121211121211122221211111122122122111212211122212221222112222111221121111111111111111111111", "positions_angstrom": [[9.438, 1.567, 7.197], [3.667, 6.087, 7.356], [10.252, 8.343, 5.576], [7.912, 2.169, 7.35], [0.241, 3.894, 8.478], [9.974, 9.321, 11.586], [4.834, 0.182, 14.167], [0.986, 3.529, 7.105], [6.335, 0.138, 7.111], [7.131, 5.245, 10.854], [4.814, 0.529, 11.352], [3.45, 8.221, 8.88], [4.907, 9.695, 5.22], [1.237, 1.787, 10.806], [9.073, 8.654, 8.076], [3.313, 4.929, 12.012], [1.669, 5.336, 12.054], [6.334, 9.365, 12.571], [1.136, 5.468, 10.502], [3.71, 8.874, 12.657], [0.884, 9.654, 12.225], [6.343, 6.63, 10.589], [7.546, 9.887, 13.501], [1.757, 6.773, 12.845], [10.31, 5.012, 9.614], [6.342, 1.71, 7.466], [2.511, 9.424, 8.29], [1.383, 8.343, 5.78], [7.263, 1.516, 11.053], [2.467, 2.821, 7.227], [5.47, 8.047, 7.16], [5.261, 2.635, 6.65], [5.114, 3.11, 11.192], [9.355, 0.16, 6.416], [1.267, 4.969, 6.43], [10.402, 2.577, 6.341], [9.43, 6.233, 8.816], [3.481, 10.419, 5.631], [10.253, 1.352, 8.591], [1.705, 10.217, 9.396], [5.258, 6.454, 9.387], [2.72, 5.62, 6.11], [4.237, 3.584, 12.473], [9.43, 4.385, 10.854], [5.764, 1.749, 9.01], [5.692, 6.904, 12.037], [1.843, 10.178, 16.07], [7.583, 8.795, 5.831], [6.082, 9.27, 6.296], [5.691, 1.705, 10.617], [4.826, 10.026, 12.662], [8.936, 7.679, 9.365], [2.229, 6.995, 5.346], [9.722, 10.476, 10.493], [9.071, 9.065, 6.487], [2.196, 9.582, 5.061], [9.623, 1.727, 12.542], [1.453, 8.596, 7.386], [3.56, 4.339, 5.443], [7.415, 7.694, 9.947], [3.37, 10.364, 7.272], [9.858, 7.967, 10.684], [4.518, 7.212, 8.169], [3.714, 2.834, 6.13], [7.469, 1.05, 13.646], [0.891, 4.302, 13.044], [8.084, 1.921, 12.358], [8.268, 4.828, 11.916], [1.934, 8.557, 16.116], [0.514, 0.743, 9.846], [3.213, 2.44, 12.898], [3.457, 1.497, 5.2], [0.3, 9.831, 21.912], [3.804, 2.057, 22.121], [5.48, 8.066, 16.439], [3.688, 3.247, 18.308], [5.509, 3.469, 20.203], [7.303, 0.585, 23.501], [1.664, 10.452, 14.497], [7.299, 9.83, 21.914], [2.083, 8.626, 20.366], [5.398, 5.967, 19.982], [3.654, 8.462, 18.359], [5.551, 6.992, 23.932], [7.275, 4.911, 19.776], [3.802, 0.583, 23.5], [8.777, 2.124, 18.429], [7.474, 9.946, 19.82], [2.145, 7.188, 17.666], [2.051, 8.422, 22.397], [9.052, 3.175, 22.417], [9.05, 4.549, 23.886], [2.053, 1.735, 23.936], [8.914, 7.392, 18.18], [5.552, 8.422, 22.397], [0.432, 9.668, 19.736], [1.956, 2.014, 17.642], [5.634, 2.359, 18.466], [5.503, 7.426, 18.458], [3.68, 4.753, 19.716], [3.656, 9.867, 19.776], [7.301, 5.841, 23.511], [3.801, 5.842, 23.511], [5.609, 8.804, 20.177], [9.051, 6.99, 23.932], [5.55, 9.796, 23.864], [1.82, 5.77, 19.23], [2.049, 4.549, 23.886], [5.552, 3.173, 22.418], [4.947, 0.466, 18.596], [7.287, 3.644, 18.192], [9.301, 5.819, 19.457], [0.301, 5.841, 23.51], [0.376, 8.167, 18.347], [3.799, 4.581, 21.932], [0.302, 0.585, 23.5], [5.271, 2.513, 16.412], [7.18, 6.309, 18.286], [9.043, 8.609, 20.249], [0.3, 4.583, 21.93], [5.551, 4.55, 23.885], [7.302, 4.583, 21.931], [4.012, 5.959, 17.828], [0.302, 2.06, 22.121], [9.054, 9.794, 23.865], [2.05, 6.991, 23.93], [4.296, 6.44, 14.474], [3.802, 7.305, 22.115], [0.3, 7.304, 22.113], [9.052, 8.42, 22.397], [6.35, 5.168, 15.773], [2.165, 3.056, 15.983], [2.053, 3.174, 22.417], [9.052, 1.734, 23.939], [7.301, 7.304, 22.114], [7.303, 2.059, 22.122], [0.734, 0.505, 16.945], [7.578, 1.413, 16.89], [0.328, 4.446, 19.81], [5.554, 1.734, 23.939], [2.052, 9.796, 23.865], [0.223, 3.007, 18.3], [7.355, 8.852, 18.158], [3.797, 9.83, 21.912], [8.536, 5.827, 13.185], [5.108, 3.896, 13.804], [9.252, 6.808, 16.319], [2.072, 3.488, 20.358], [7.756, 3.472, 12.746], [5.505, 10.339, 16.23], [1.229, 1.674, 13.01], [1.759, 5.838, 16.226], [9.402, 0.416, 19.263], [7.163, 3.149, 15.274], [7.146, 1.378, 19.527], [9.267, 3.751, 15.55], [3.19, 0.418, 16.658], [8.976, 3.384, 20.241], [7.291, 9.256, 14.953], [8.876, 9.342, 12.796], [3.836, 6.881, 12.579], [6.379, 6.965, 14.533], [10.371, 5.471, 14.927], [2.023, 0.526, 19.369], [1.947, 8.728, 13.499], [3.869, 4.554, 15.847]]}, "structure_after_r2SCAN": {"cell_angstrom": [10.5, 10.5, 29.0], "elements": "Si O O O O Si O Si O O O O O O O O Si O O O O Si Si O Si Si Si Si O O O O O O O O O Si O O O Si Si O O O Si O Si Si Si Si O O Si O O O O O O O Si Si O O Si Si O Si O O O O O O O Hf O O O O O O Hf Hf Hf Hf Hf Hf Hf O O Hf Hf Hf Hf Hf Hf Hf Hf Hf Hf O O O O O Hf O O O Hf O O Hf O O O O O O O O O O O O O Hf O O Hf O O O O O Hf O O O O O O O O O O Th Th O O Th O O O O O O Mg Th Th O Mg Th", "tags": "0000011001100101111111111000100010000001101111100111010010010100111111102211121211121211122221211111122122122111212211122212221222112222111221121111111111111111111111", "positions_angstrom": [[9.438, 1.567, 7.197], [3.667, 6.087, 7.356], [10.252, 8.343, 5.576], [7.912, 2.169, 7.35], [0.241, 3.894, 8.478], [10.118, 9.33, 11.54], [4.886, 0.276, 13.954], [0.986, 3.529, 7.105], [6.335, 0.138, 7.111], [7.106, 5.212, 10.751], [4.776, 0.6, 11.227], [3.45, 8.221, 8.88], [4.907, 9.695, 5.22], [1.351, 1.858, 10.746], [9.073, 8.654, 8.076], [3.375, 5.08, 11.762], [1.727, 5.432, 11.884], [6.403, 9.452, 12.309], [1.167, 5.546, 10.362], [3.756, 8.936, 12.55], [1.003, 9.674, 12.201], [6.386, 6.642, 10.521], [7.618, 9.861, 13.296], [1.741, 6.833, 12.729], [10.327, 5.04, 9.553], [6.342, 1.71, 7.466], [2.511, 9.424, 8.29], [1.383, 8.343, 5.78], [7.301, 1.529, 10.949], [2.467, 2.821, 7.227], [5.47, 8.047, 7.16], [5.261, 2.635, 6.65], [5.105, 3.152, 11.052], [9.355, 0.16, 6.416], [1.267, 4.969, 6.43], [10.402, 2.577, 6.341], [9.43, 6.233, 8.816], [3.481, 10.419, 5.631], [10.253, 1.352, 8.591], [1.729, 10.234, 9.396], [5.297, 6.456, 9.346], [2.72, 5.62, 6.11], [4.385, 3.836, 12.315], [9.467, 4.403, 10.793], [5.742, 1.769, 8.964], [5.71, 6.956, 11.943], [1.905, 10.256, 15.94], [7.583, 8.795, 5.831], [6.082, 9.27, 6.296], [5.72, 1.743, 10.548], [4.887, 10.069, 12.492], [8.991, 7.692, 9.358], [2.229, 6.995, 5.346], [9.802, 10.532, 10.522], [9.071, 9.065, 6.487], [2.196, 9.582, 5.061], [9.758, 1.792, 12.464], [1.453, 8.596, 7.386], [3.56, 4.339, 5.443], [7.486, 7.703, 9.97], [3.37, 10.364, 7.272], [9.984, 8.0, 10.608], [4.518, 7.212, 8.169], [3.714, 2.834, 6.13], [7.598, 1.01, 13.486], [0.972, 4.368, 12.86], [8.215, 1.886, 12.218], [8.255, 4.801, 11.788], [2.048, 8.64, 15.7], [0.574, 0.795, 9.834], [3.39, 2.902, 13.168], [3.457, 1.497, 5.2], [0.335, 9.993, 21.459], [3.839, 2.22, 21.667], [5.46, 8.126, 16.11], [3.743, 3.369, 17.877], [5.512, 3.586, 19.791], [7.338, 0.747, 23.048], [1.624, 10.716, 14.435], [7.334, 9.993, 21.461], [2.09, 8.791, 19.907], [5.456, 6.062, 19.594], [3.681, 8.58, 17.969], [5.586, 7.154, 23.479], [7.369, 5.068, 19.336], [3.837, 0.746, 23.046], [8.852, 2.274, 18.056], [7.491, 10.131, 19.378], [2.199, 7.262, 17.308], [2.086, 8.584, 21.944], [9.087, 3.338, 21.963], [9.084, 4.712, 23.433], [2.087, 1.897, 23.483], [8.929, 7.609, 17.764], [5.586, 8.584, 21.943], [0.513, 9.875, 19.15], [2.048, 2.161, 17.484], [5.706, 2.488, 18.095], [5.486, 7.497, 18.084], [3.73, 4.886, 19.305], [3.717, 9.994, 19.369], [7.335, 6.004, 23.058], [3.836, 6.004, 23.057], [5.647, 8.89, 19.77], [9.085, 7.153, 23.479], [5.585, 9.958, 23.41], [1.871, 5.928, 18.908], [2.084, 4.712, 23.432], [5.587, 3.336, 21.964], [5.138, 0.56, 18.302], [7.327, 3.784, 17.773], [9.357, 5.966, 18.982], [0.336, 6.003, 23.056], [0.429, 8.24, 17.9], [3.834, 4.744, 21.478], [0.337, 0.747, 23.047], [5.341, 2.537, 16.033], [7.232, 6.508, 17.922], [9.068, 8.766, 19.759], [0.335, 4.745, 21.477], [5.586, 4.712, 23.432], [7.336, 4.746, 21.477], [4.011, 6.047, 17.482], [0.336, 2.222, 21.668], [9.089, 9.956, 23.412], [2.085, 7.153, 23.477], [4.19, 6.467, 14.293], [3.836, 7.468, 21.662], [0.335, 7.467, 21.66], [9.086, 8.583, 21.944], [6.228, 5.206, 15.66], [2.099, 3.001, 15.711], [2.088, 3.336, 21.963], [9.087, 1.896, 23.485], [7.336, 7.467, 21.661], [7.338, 2.222, 21.669], [0.807, 0.333, 17.028], [7.708, 1.514, 16.531], [0.366, 4.62, 19.388], [5.589, 1.896, 23.486], [2.087, 9.959, 23.412], [0.279, 3.124, 17.95], [7.382, 9.084, 17.691], [3.831, 9.992, 21.459], [8.478, 5.815, 13.047], [5.444, 4.306, 13.441], [9.203, 7.025, 15.895], [2.115, 3.591, 19.884], [7.828, 3.426, 12.593], [5.638, 10.385, 15.982], [1.396, 1.894, 12.943], [1.744, 5.872, 15.944], [9.419, 0.611, 18.984], [7.261, 3.315, 15.052], [7.228, 1.593, 19.159], [9.322, 3.97, 15.415], [3.236, 0.497, 16.533], [9.013, 3.577, 19.821], [7.29, 9.214, 14.715], [8.967, 9.253, 12.701], [3.818, 6.998, 12.402], [6.347, 6.93, 14.327], [10.398, 5.665, 14.617], [2.161, 0.757, 19.16], [2.038, 8.834, 13.542], [3.816, 4.513, 15.444]]}, "run_times": ["melt and quench of 2 cells with the learned potential PET-MAD, 64 runs (166 atoms): 3,061 to 6,061 s each on 4 vCPUs (AMD EPYC, Intel Xeon).", "r²SCAN relaxation, 127 runs (166 atoms): 162 to 914 s each on 16 vCPUs (AMD EPYC, Intel Xeon).", "HSE06 single point, 4 runs (166 atoms): 492 to 948 s each on 16 vCPUs (AMD EPYC, Intel Xeon)."]}